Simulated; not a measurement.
{"title": "Next cycle's ligand exchange, on α-cristobalite SiO₂(101) with 4.9 single silanols per nm²: first InMe₃ binds at O–H and loses Me as CH₄; then H₂O replaces the grafted group's Me with OH, releasing CH₄ (twice); and in this step Sn(NMe₂)₄ binds at the grafted group's O–H and loses NMe₂ as HNMe₂", "sort": "next cycle's ligand exchange", "process": "Steps of this sort occur in a precursor's half-cycle of atomic layer deposition. These molecules and this surface are one of many combinations that were calculated for comparison, and need not be a working process.", "equation": "In–O–H* + Sn(NMe₂)₄ → In–O–Sn(NMe₂)₃* + HNMe₂", "notation": "A star marks what is bound to the surface. The atoms before a grafted atom count the surface's hydrogens that its ligands have taken, and it may be bonded to more. Me is methyl and NMe₂ is dimethylamido.", "surface": "α-cristobalite SiO₂(101) with 4.9 single silanols per nm², carrying the product of O–H* + InMe₃ → O–InMe₂* + CH₄, and then of O–InMe₂* + H₂O → O–InMe(OH)* + CH₄, and then of O–InMe(OH)* + H₂O → O–In(OH)₂* + CH₄. Its In atom is bonded to one O and one OH of the face's own", "molecules": ["InMe₃, trimethylindium (TMIn)", "H₂O, water", "Sn(NMe₂)₄, tetrakis(dimethylamido)tin (TDMASn)", "HNMe₂, dimethylamine"], "series": [{"series": "on α-cristobalite SiO₂(101) with 4.9 single silanols per nm²: first InMe₃ binds at O–H and loses Me as CH₄; then H₂O replaces the grafted group's Me with OH, releasing CH₄ (twice); and in this step M(NMe₂)₄ binds at the grafted group's O–H and loses NMe₂ as HNMe₂", "what_changes": "the central atom M", "here": "Sn"}, {"series": "on α-cristobalite SiO₂(101) with 4.9 single silanols per nm², at a grafted M–OH: Sn(NMe₂)₄ binds at O–H and loses NMe₂ as HNMe₂", "what_changes": "the hydroxide or amide that is grafted beneath", "here": "In(OH)₂"}], "method": {"slab": "The slab was cut from the bulk crystal, with two sheets of tetrahedra. Its lowest layers are held at the bulk's places, and their cut bonds are capped with H. Its top was annealed with the learned potential PET-MAD-S 1.6, and r²SCAN+rVV10 then chose among several forms. The cell has r²SCAN+rVV10's own lattice constants. For this record DFT relaxed all but the 40 held atoms of the slab's 116 (InSi₃₂H₁₇O₆₆), in a periodic cell of 12.86 by 12.86 Å at 99° (1.63 nm²) that is 27.5 Å high. Any DFT that went into making the slab beforehand, as for its lattice constants, was done in our DFT code, another plane-wave PAW code.", "dft": "Plane-wave PAW DFT in VASP 6.6.1, with a cutoff of 500 eV, the Γ point alone, Gaussian smearing of 0.01 eV and a dipole correction. Each gas is one molecule in a box, at the same cutoff. The PAW datasets are VASP's C_GW_new, H_GW, In_d, N_GW_new, O_GW_new, Si and Sn_d, whose projectors are applied in real space on slabs. Structures were converged on r²SCAN+rVV10's own forces, to 0.03 eV/Å unless a doubt says otherwise, by our optimiser, in which a learned potential only chooses the next point, or for some of this step's minima by a preconditioned L-BFGS on DFT's forces alone. Each energy is then a single point from a fresh start, with its total moment held at a whole number. Where a closed shell on a slab had orbitals that polarise easily, or a narrow gap, a start with opposed moments was tried too, and a triplet if that won, if the gap was narrow or, in r²SCAN+rVV10, if one atom had filled and empty levels close together. A molecule with a small gap was tried at other total moments. Other methods began from r²SCAN+rVV10's moments, and on a slab kept an open shell's total. The lowest state is given, and that search can miss a lower one. The values in HSE06-D3(BJ), rev-vdW-DF2 and RPBE are such single points on r²SCAN+rVV10's structures, and not those methods' own minima or saddles. RPBE has no dispersion term, so can put a state that dispersion binds, as it does a large adsorbed molecule, far too high. Short launches in RPBE start each run, seed its spins, and print the charges of r²SCAN+rVV10's orbitals, which they then hold still. Their energies and forces, of which VASP can warn, aren't used.", "search": "Paths were searched with the potential PET-MAD (PET-MAD-S 1.6, learned from r²SCAN without spin), with D3(BJ) added. From 4 choices of reacting atoms it relaxed 224 poses with the bonds half made, tried to climb from 32 of them to saddles, and drove the bonds from 20 other starts, and found 47 paths, repeats included. A second learned potential made 192 further searches for saddles and relaxed 200 poses of the adsorbed gas. 9 of the lowest paths were then tried in DFT. The record gives one that runs downhill from the gas if there is one, and otherwise the lowest, preferring those without side reactions. Each saddle has a negative curvature in DFT, and was followed down on both sides. A lower path, or another reaction altogether, may exist. Any barrier between the gas and the path's start wasn't searched for in DFT. For the product, DFT also began from a like step's form, with this step's elements put in and relaxed on a learned potential.", "zero_point_terms": "They are harmonic, from the vibrations of 16 atoms at and around the reacting bonds, with all the others held. Each is for r²SCAN+rVV10's own states, and needn't suit a method whose value is between others. None is given for a value whose free molecule isn't wholly among those atoms. DFT's are from central differences of 0.03 Å, which soften the turning of an X–H, so that a free H₂'s or HF's reads up to about 200i cm⁻¹. "}, "known_errors": ["This sort of step missed our check against measurements. Against 4 measured apparent activation energies, of silanes with silica's OH and of water with Al–CH₃, with zero-point terms added, r²SCAN+rVV10 was off by 0.27 eV on average (31% of their mean size), and too low in 2. On the same structures the error was 0.26 eV (30%) in HSE06-D3(BJ), 0.28 eV (33%) in rev-vdW-DF2, 0.48 eV (56%) in RPBE. Of 5 differences over 0.3 eV between those cases, r²SCAN+rVV10 had the right sign in 3, and was off by 0.45 eV (55%) on average. One reference was measured in supercritical CO₂, and one is our slope through two measured rates. No barrier of a metal precursor, or on a nitride, was checked. As a rough test of energies, one molecule's ligand exchanges in r²SCAN+rVV10 released this share of a whole cycle's measured heat, which includes the film's condensation: 72% for Al₂O₃. These checks, and any counts of repeated searches, are from calculations in our DFT code, another code. On our DFT code's structures for 81 cases, VASP's barriers and energies differed from that code's by a mean 0.016 eV in r²SCAN+rVV10 (1.4% of their mean size), by 0.009 eV or less in HSE06-D3(BJ) and RPBE (under 1%), and by 0.031 eV in rev-vdW-DF2 (3%). In the 38 quickest of 64 cases that were repeated whole, r²SCAN+rVV10's values differed by a median 0.013 eV (1%). But three of those searches ended with another path or site, and had values up to fourfold, or 1.5 eV, apart.", "In 97 random steps of this kind, searched with one potential, a second search with twice the tries found a path more than 0.1 eV lower, or one with no barrier, in 16, where barriers averaged 0.9 eV. Three slower ones hadn't ended, and neither search can find a mechanism that wasn't among its routes.", "In our DFT code, a finer k-mesh moved barriers and reaction energies by under 0.01 eV on average (under 1%), and by 0.17 eV at most.", "Energies are electronic ones, extrapolated to no smearing, with no zero-point, thermal or entropy terms and no spin–orbit coupling. They hold for this slab and coverage, and the slab's size wasn't varied for this case."], "doubts": ["Some of these results are doubtful; see the notes after them."], "reacting_bonds": {"site_and_mechanism": "at an OH bonded to one In, with that group's own hydrogen", "bonds_to_form": ["H116–N119", "Sn117–O114"], "bonds_to_break": ["O114–H116"], "bonds_free_to_break_or_stay": ["Sn117–N119"]}, "outcome": "One saddle was found on the path. The path's largest rise is from the path's end to the products apart.", "values": [{"quantity": "barrier", "definition": "The energy of the saddle less that of the adsorbed complex. The path itself starts 0.45 eV above the latter, and no barrier between those two was calculated.", "eV": {"r²SCAN+rVV10": 0.61, "HSE06-D3(BJ)": 0.55, "rev-vdW-DF2": 0.52, "RPBE": 0.41}, "agreement": "The slab's 3 methods with dispersion span 0.09 eV, or 15% of r²SCAN+rVV10's value.", "zero_point_term_to_add_eV": {"r²SCAN+rVV10": -0.11}}, {"quantity": "saddle's energy from the gas", "definition": "The energy of the saddle less that of the reactants apart. It's negative where the saddle lies below the gas's level.", "eV": {"r²SCAN+rVV10": -1.68, "HSE06-D3(BJ)": -1.49, "rev-vdW-DF2": -1.5, "RPBE": 0.03}, "agreement": "The slab's 3 methods with dispersion agree on the sign, and span 0.19 eV, or 11% of r²SCAN+rVV10's value."}, {"quantity": "reverse barrier", "definition": "The energy of the saddle less that of the path's end.", "eV": {"r²SCAN+rVV10": 0.64, "HSE06-D3(BJ)": 0.63, "rev-vdW-DF2": 0.56, "RPBE": 0.44}, "agreement": "The slab's 3 methods with dispersion span 0.08 eV, or 12% of r²SCAN+rVV10's value.", "zero_point_term_to_add_eV": {"r²SCAN+rVV10": -0.17}}, {"quantity": "largest rise", "definition": "Each method's own largest rise from one state to a later one, between the reactants and the products, among the states that it calculated. In r²SCAN+rVV10 it's from the path's end to the products apart.", "eV": {"r²SCAN+rVV10": 0.79, "HSE06-D3(BJ)": 0.6, "rev-vdW-DF2": 0.64, "RPBE": 0.41}, "agreement": "The slab's 3 methods with dispersion span 0.19 eV, or 24% of r²SCAN+rVV10's value.", "zero_point_term_to_add_eV": {"r²SCAN+rVV10": -0.1}}, {"quantity": "adsorption energy", "definition": "The energy of the adsorbed complex less that of the reactants apart. It's negative where the gas binds, before it reacts. Only places near the reacting sites were searched.", "eV": {"r²SCAN+rVV10": -2.29, "HSE06-D3(BJ)": -2.04, "rev-vdW-DF2": -2.02, "RPBE": -0.38}, "agreement": "The slab's 3 methods with dispersion agree on the sign, and span 0.27 eV, or 12% of r²SCAN+rVV10's value. RPBE, without dispersion, has the same sign as r²SCAN+rVV10."}, {"quantity": "reaction energy", "definition": "The energy of the products apart less that of the reactants apart. It's negative where the step releases energy. The surface after was relaxed from this path's end, and may not be in its lowest form.", "eV": {"r²SCAN+rVV10": -1.52, "HSE06-D3(BJ)": -1.51, "rev-vdW-DF2": -1.42, "RPBE": -0.9}, "agreement": "The slab's 3 methods with dispersion agree on the sign, and span 0.10 eV, or 7% of r²SCAN+rVV10's value. RPBE, without dispersion, has the same sign as r²SCAN+rVV10."}, {"quantity": "reaction energy to the lowest product found", "definition": "The same equation's energy, to the lowest product found, which DFT relaxed from a form that this or a like step had reached. This case's series take this value. Its route or site, before it relaxed: with an OH and an NMe₂ bridging the In and the Sn, and a silanol having lost the H instead, from a like step's search in which the protons on and beside the graft were free to move. In it O97 is bonded to H101, Si73 and Sn117; O104 is bonded to Si81, In110 and Sn117; O111 is bonded to H113, Sn117 and In110; O114 is bonded to H116 and In110; Sn117 is bonded to N137, N146, O111, N119, O97 and O104. It's the lower of the two in r²SCAN+rVV10, but in RPBE the product of the plain reaction energy lies lower.", "eV": {"r²SCAN+rVV10": -1.95, "HSE06-D3(BJ)": -1.7, "rev-vdW-DF2": -1.67, "RPBE": -0.21}, "agreement": "The slab's 3 methods with dispersion agree on the sign, and span 0.28 eV, or 14% of r²SCAN+rVV10's value. RPBE, without dispersion, has the same sign as r²SCAN+rVV10."}, {"quantity": "reaction energy before anything leaves", "definition": "The energy of the path's end less that of the reactants apart.", "eV": {"r²SCAN+rVV10": -2.32, "HSE06-D3(BJ)": -2.11, "rev-vdW-DF2": -2.06, "RPBE": -0.41}, "agreement": "The slab's 3 methods with dispersion agree on the sign, and span 0.26 eV, or 11% of r²SCAN+rVV10's value. RPBE, without dispersion, has the same sign as r²SCAN+rVV10."}, {"quantity": "desorption energy of what leaves", "definition": "The energy of the products apart less that of the path's end. It includes the surface's relaxation afterwards, and no barrier to it was searched for.", "eV": {"r²SCAN+rVV10": 0.79, "HSE06-D3(BJ)": 0.6, "rev-vdW-DF2": 0.64, "RPBE": -0.49}, "agreement": "The slab's 3 methods with dispersion agree on the sign, and span 0.19 eV, or 24% of r²SCAN+rVV10's value. RPBE, without dispersion, has the opposite sign to r²SCAN+rVV10.", "zero_point_term_to_add_eV": {"r²SCAN+rVV10": -0.1}}], "rate_constants": {"about": "log₁₀ of rates in s⁻¹ over one saddle at one site, by harmonic transition-state theory. Each takes its method's energies, and r²SCAN+rVV10's quantum vibrations of the atoms that the zero-point terms cover, with those under 50 cm⁻¹ raised to that. The spread is that of the methods with dispersion. It isn't the whole error, since tunnelling, other paths, anharmonic motion and the other atoms' entropy are left out. None is given where a barrier is too low for the theory, or from a molecule that the method binds by under 3kT. They haven't been checked against measurements, and aren't rates of growth or etching.", "tables": [{"of": "From the adsorbed complex over the saddle. The molecule can desorb instead, so this doesn't rank gases by how readily they react. The products lie above this saddle, so the whole step can be far slower.", "rates": [{"celsius": 100, "log10_per_second": {"r²SCAN+rVV10": 6.2, "HSE06-D3(BJ)": 7.0, "rev-vdW-DF2": 7.4, "RPBE": 8.9}, "spread_in_decades": 1.2}, {"celsius": 200, "log10_per_second": {"r²SCAN+rVV10": 7.7, "HSE06-D3(BJ)": 8.3, "rev-vdW-DF2": 8.6, "RPBE": 9.8}, "spread_in_decades": 0.9}, {"celsius": 300, "log10_per_second": {"r²SCAN+rVV10": 8.7, "HSE06-D3(BJ)": 9.2, "rev-vdW-DF2": 9.4, "RPBE": 10.4}, "spread_in_decades": 0.7}, {"celsius": 400, "log10_per_second": {"r²SCAN+rVV10": 9.3, "HSE06-D3(BJ)": 9.8, "rev-vdW-DF2": 10.0, "RPBE": 10.8}, "spread_in_decades": 0.7}]}, {"of": "Backwards from the path's end over the saddle. The molecule can desorb instead, so this doesn't rank gases by how readily they react.", "rates": [{"celsius": 100, "log10_per_second": {"r²SCAN+rVV10": 6.1, "HSE06-D3(BJ)": 6.3, "rev-vdW-DF2": 7.2, "RPBE": null}, "spread_in_decades": 1.1}, {"celsius": 200, "log10_per_second": {"r²SCAN+rVV10": 7.5, "HSE06-D3(BJ)": 7.6, "rev-vdW-DF2": 8.4, "RPBE": null}, "spread_in_decades": 0.9}, {"celsius": 300, "log10_per_second": {"r²SCAN+rVV10": 8.4, "HSE06-D3(BJ)": 8.5, "rev-vdW-DF2": 9.1, "RPBE": null}, "spread_in_decades": 0.7}, {"celsius": 400, "log10_per_second": {"r²SCAN+rVV10": 9.1, "HSE06-D3(BJ)": 9.2, "rev-vdW-DF2": 9.7, "RPBE": null}, "spread_in_decades": 0.6}]}]}, "notes": ["In the search for the lowest product the protons around the graft could move. So its bridging O usually keeps an H, with a neighbouring group having lost one instead, and the graft can gain a further bond to the surface. The equation shows neither.", "HSE06-D3(BJ)'s exact exchange is on VASP's coarser grid (PRECFOCK = Fast). "], "states": {"about": "All of these are r²SCAN+rVV10's, unless a key names another method. An atom's number is its place in the cell, and a bonded neighbour is any atom within about 1.3 times the sum of the covalent radii, which at a saddle can be a mere contact. Energies count from the surface before the step, with any arriving gas far away. An imaginary wavenumber is from DFT's curvature along a direction that the optimiser's model gave, so its size is roughly a lower limit. Stiff vibrations are the harmonic ones above 1300 cm⁻¹, of the atoms around the reacting bonds alone. A slab's gap and edges are those of the whole thin slab at its k-points, surface states and underside included, so they aren't the material's own. Where a molecule has no bound empty level, its LUMO is a state of its box. The dipole is the whole cell's, and is positive where its positive end is on top. Bader's charges are from VASP's smooth valence density, in basins that critic2 found, and in tests lay up to 0.23 e from those of our DFT code (about 6% of Si's, and 10% of H's). ", "in_order": [{"state": "the surface before the step", "is": "a minimum", "lengths_Å": {"O114–H116": 0.96}, "stiff_vibrations_per_cm": [3798], "bonded_neighbours_Å": {"O114": "H116 0.96, In110 2.02", "H116": "O114 0.96"}, "bader_charges_e": {"O114": -1.26, "H116": 0.65}, "gap_eV": {"r²SCAN+rVV10": 5.02, "HSE06-D3(BJ)": 6.17}, "band_edges_from_the_vacuum_eV": {"r²SCAN+rVV10": {"highest_filled": -7.62, "lowest_empty": -2.6}, "HSE06-D3(BJ)": {"highest_filled": -8.52, "lowest_empty": -2.35}}, "dipole_e_Å": 0.24}, {"state": "the arriving gas", "is": "a molecule of SnC₈H₂₄N₄", "lengths_Å": {"Sn117–N119": 2.04}, "bonded_neighbours_Å": {"Sn117": "N119 2.04, N146 2.04, N128 2.04, N137 2.04", "N119": "C120 1.45, C118 1.45, Sn117 2.04"}, "bader_charges_e": {"Sn117": 2.08, "N119": -1.27}, "homo_lumo_gap_eV": {"r²SCAN+rVV10": 3.87, "HSE06-D3(BJ)": 4.81}}, {"state": "the adsorbed complex", "is": "a minimum off the path, the lowest that was found with the gas whole, which may lie at another site", "energy_eV": -2.29, "lengths_Å": {"Sn117–N119": 2.16, "N119–In110": 2.33, "N137–In110": 2.36}, "bonded_neighbours_Å": {"In110": "O98 2.04, O111 2.06, O114 2.25, O104 2.41, N119 2.33, N137 2.36", "Sn117": "N128 2.03, N146 2.06, N137 2.14, N119 2.16, O114 2.27", "N119": "C118 1.47, C120 1.47, Sn117 2.16, In110 2.33", "N137": "C138 1.47, C136 1.47, Sn117 2.14, In110 2.36"}, "bader_charges_e": {"In110": 1.91, "Sn117": 2.13, "N119": -1.23, "N137": -1.25, "sum over the atoms from the gas": 0.22}, "gap_eV": {"r²SCAN+rVV10": 3.32, "HSE06-D3(BJ)": 4.35}, "dipole_e_Å": 0.78, "other_bonds_since_the_reactants": "In110–N119 and In110–N137 formed"}, {"state": "the path's start", "is": "a minimum", "energy_eV": -1.83, "lengths_Å": {"H116–N119": 2.0, "Sn117–O114": 2.41, "O114–H116": 0.98, "Sn117–N119": 2.07}, "other_bonds_since_the_reactants": "In110–N128 formed"}, {"state": "the saddle", "is": "a saddle", "energy_eV": -1.68, "lengths_Å": {"H116–N119": 1.34, "Sn117–O114": 2.25, "O114–H116": 1.19, "Sn117–N119": 2.15}, "angles_deg": {"O114–H116–N119": 145, "Sn117–N119–H116": 75, "H116–O114–Sn117": 73, "N119–Sn117–O114": 67}, "imaginary_wavenumber_per_cm": 985, "bonded_neighbours_Å": {"O114": "H116 1.19, In110 2.11, Sn117 2.25", "H116": "O114 1.19, N119 1.34", "Sn117": "N137 2.02, N146 2.05, N119 2.15, N128 2.16, O114 2.25", "N119": "H116 1.34, C118 1.46, C120 1.47, Sn117 2.15"}, "bader_charges_e": {"O114": -1.28, "H116": 0.57, "Sn117": 2.14, "N119": -1.24}, "gap_eV": {"r²SCAN+rVV10": 3.23, "HSE06-D3(BJ)": 4.24}, "dipole_e_Å": 0.73, "other_bonds_since_the_reactants": "In110–N128 formed"}, {"state": "the path's end", "is": "a minimum", "energy_eV": -2.32, "lengths_Å": {"H116–N119": 1.02, "Sn117–O114": 2.04, "O114–H116": 2.29, "Sn117–N119": 2.26}, "bonded_neighbours_Å": {"O114": "Sn117 2.04, In110 2.11", "H116": "N119 1.02", "Sn117": "N137 2.02, N146 2.08, N128 2.22, N119 2.26, O114 2.04", "N119": "H116 1.02, C120 1.48, C118 1.49, Sn117 2.26"}, "bader_charges_e": {"O114": -1.27, "H116": 0.47, "Sn117": 2.19, "N119": -1.19}, "gap_eV": {"r²SCAN+rVV10": 3.17, "HSE06-D3(BJ)": 4.18}, "dipole_e_Å": 0.75, "other_bonds_since_the_reactants": "In110–N128 formed"}, {"state": "the surface after the step", "is": "a minimum", "lengths_Å": {"Sn117–O114": 1.96}, "bonded_neighbours_Å": {"O114": "Sn117 1.96, In110 2.12", "Sn117": "O114 1.96, N146 2.01, N137 2.02, N128 2.14"}, "bader_charges_e": {"O114": -1.25, "Sn117": 2.1}, "gap_eV": {"r²SCAN+rVV10": 3.26, "HSE06-D3(BJ)": 4.31}, "band_edges_from_the_vacuum_eV": {"r²SCAN+rVV10": {"highest_filled": -5.19, "lowest_empty": -1.93}, "HSE06-D3(BJ)": {"highest_filled": -5.88, "lowest_empty": -1.57}}, "dipole_e_Å": 0.97, "other_bonds_since_the_reactants": "In110–N128 formed"}, {"state": "the leaving gas", "is": "a molecule of C₂H₇N", "lengths_Å": {"H116–N119": 1.01}, "bonded_neighbours_Å": {"H116": "N119 1.01", "N119": "H116 1.01, C120 1.45, C118 1.45"}, "bader_charges_e": {"H116": 0.39, "N119": -1.14}, "homo_lumo_gap_eV": {"r²SCAN+rVV10": 5.13, "HSE06-D3(BJ)": 5.61}}]}, "structures": {"about": "Positions in Å of the reacting groups and the atoms that hold them, with the vacuum along +z. The slab is periodic in its plane, so two bonded atoms may be printed a cell apart. The minima and saddles are r²SCAN+rVV10's.", "the path's start": "In110 2.80 11.48 15.16; O114 3.42 9.43 15.29; H116 2.66 8.86 15.03; Sn117 2.61 8.96 17.51; C118 0.08 8.47 15.84; N119 1.37 7.92 16.23; C120 1.30 6.49 16.54; H121 -0.70 8.39 16.62; H122 -0.29 7.93 14.96; H123 0.17 9.52 15.55; H124 2.28 6.12 16.83; H125 0.98 5.94 15.65; H126 0.59 6.26 17.34; C127 3.48 11.78 18.11; N128 2.42 11.11 17.32; C129 1.10 11.59 17.77; H130 3.34 11.59 19.18; H131 3.44 12.86 17.94; H132 4.46 11.41 17.82; H133 1.03 12.68 17.63; H134 0.30 11.11 17.21; H135 0.95 11.37 18.84; C136 4.67 7.21 18.79; N137 4.51 8.43 18.02; C138 5.65 8.69 17.17; H139 5.52 7.31 19.48; H140 3.78 7.00 19.38; H141 4.87 6.33 18.15; H142 6.56 8.75 17.79; H143 5.56 9.64 16.64; H144 5.82 7.90 16.42; C145 0.36 8.47 19.55; N146 1.78 8.68 19.36; C147 2.43 9.15 20.57; H148 -0.10 8.10 18.63; H149 -0.18 9.39 19.85; H150 0.18 7.72 20.34; H151 3.50 9.29 20.39; H152 2.33 8.41 21.38; H153 2.02 10.10 20.94", "the saddle": "In110 2.80 11.44 15.18; O114 3.48 9.45 15.34; H116 2.58 8.67 15.28; Sn117 2.89 8.98 17.46; C118 0.32 8.30 15.74; N119 1.71 7.93 15.99; C120 1.94 6.48 16.00; H121 -0.37 7.96 16.52; H122 0.00 7.86 14.79; H123 0.23 9.39 15.63; H124 3.02 6.28 16.11; H125 1.60 6.04 15.07; H126 1.42 5.99 16.83; C127 3.43 11.87 18.16; N128 2.44 11.10 17.38; C129 1.09 11.44 17.84; H130 3.33 11.66 19.24; H131 3.29 12.94 17.98; H132 4.45 11.59 17.86; H133 0.91 12.51 17.71; H134 0.33 10.89 17.27; H135 0.95 11.19 18.90; C136 5.11 7.44 18.78; N137 4.80 8.63 18.01; C138 5.91 9.03 17.16; H139 5.92 7.64 19.48; H140 4.23 7.11 19.35; H141 5.43 6.60 18.13; H142 6.80 9.20 17.79; H143 5.69 9.96 16.64; H144 6.17 8.28 16.40; C145 0.63 7.94 19.30; N146 1.99 8.40 19.21; C147 2.46 8.99 20.45; H148 0.33 7.42 18.38; H149 -0.10 8.75 19.48; H150 0.52 7.22 20.12; H151 3.50 9.31 20.36; H152 2.41 8.25 21.27; H153 1.85 9.86 20.77", "the path's end": "In110 2.80 11.45 15.26; O114 3.90 9.66 15.30; H116 2.61 7.83 14.82; Sn117 3.41 8.80 17.09; C118 0.77 7.81 15.70; N119 2.22 7.48 15.69; C120 2.53 6.03 15.76; H121 0.43 8.01 16.71; H122 0.19 6.98 15.30; H123 0.61 8.70 15.08; H124 3.61 5.90 15.63; H125 2.00 5.50 14.98; H126 2.24 5.64 16.74; C127 3.41 11.66 18.23; N128 2.53 10.83 17.38; C129 1.16 10.87 17.90; H130 3.37 11.35 19.28; H131 3.11 12.71 18.16; H132 4.45 11.58 17.89; H133 0.81 11.90 17.96; H134 0.49 10.32 17.23; H135 1.09 10.42 18.90; C136 5.65 7.33 18.58; N137 5.30 8.36 17.62; C138 6.47 8.91 16.97; H139 6.24 7.74 19.42; H140 4.75 6.87 18.99; H141 6.25 6.54 18.11; H142 7.13 9.42 17.68; H143 6.18 9.63 16.20; H144 7.06 8.12 16.49; C145 1.31 7.25 18.96; N146 2.56 7.95 18.78; C147 2.99 8.56 20.02; H148 1.05 6.64 18.10; H149 0.45 7.92 19.17; H150 1.39 6.57 19.82; H151 3.95 9.08 19.90; H152 3.13 7.80 20.80; H153 2.26 9.29 20.42"}, "notes_on_the_results": {"doubts": ["The path's start lies 0.45 eV above the adsorbed complex. No path up to it was converged, so a higher saddle may lie there. Or a much easier way may start from that complex.", "Another proposed path, which might be lower, came to nothing in DFT. It reacted in another way first.", "One of the potential's lowest adsorbed complexes reacted as DFT relaxed it, by this step or another, so there may be a way with no barrier, or a deeper well before the saddle.", "The prepared hydroxide is metastable. "]}, "run_times": ["search for the lowest product with the learned potential PET-MAD and D3(BJ), 4 runs (121 to 153 atoms): 471 to 1,019 s each on 16 vCPUs (AMD EPYC, Intel Xeon).", "first guesses at the step's saddles with the learned potential PET-MAD and D3(BJ), 4 runs (121 to 153 atoms): 348 to 639 s each on 16 vCPUs (AMD EPYC, Intel Xeon).", "relaxations with a learned potential, and not DFT, 5 runs (116 to 153 atoms): 27 to 60 s each on one shared H100.", "checks of the proposed structures with the learned potential PET-MAD and D3(BJ), 5 runs (121 to 153 atoms): 50 to 731 s each on 8 vCPUs (AMD EPYC, Intel Xeon).", "r²SCAN+rVV10 relaxation in VASP, with the learned potential PET-MAD choosing the steps (112 atoms): 765 s on 16 vCPUs (AMD EPYC).", "r²SCAN+rVV10 single point in VASP, after a rough start in RPBE, 31 runs (112 to 153 atoms): 227 to 1,251 s each on 32 vCPUs (AMD EPYC, Intel Xeon).", "r²SCAN+rVV10 relaxation of a molecule in VASP, with the learned potential PET-MAD choosing the steps, 7 runs (3 to 37 atoms): 92 to 3,261 s each on 8 vCPUs (AMD EPYC, Intel Xeon).", "r²SCAN+rVV10 single point of a molecule in VASP, after a rough start in RPBE, 5 runs (3 to 37 atoms): 86 to 3,541 s each on 8 vCPUs (AMD EPYC, Intel Xeon).", "r²SCAN+rVV10 relaxation in VASP, with the learned potential PET-MAD choosing the steps, 26 runs (116 to 153 atoms): 259 to 1,400 s each on 32 vCPUs (AMD EPYC, Intel Xeon).", "search for the step's paths with the learned potential PET-MAD and D3(BJ) (153 atoms): 5,475 s on 16 vCPUs (Intel Xeon).", "searches for saddles and their ends with a learned potential, and not DFT, 3 runs (153 atoms): 17 to 111 s each on one shared H100.", "turning groups about their bonds, with no energies: 5 s on 4 vCPUs (AMD EPYC).", "r²SCAN+rVV10 search for saddles and their ends in VASP, with the learned potential PET-MAD choosing the steps (153 atoms): 15,605 s on 32 vCPUs (AMD EPYC).", "relaxations with the learned potential PET-MAD and D3(BJ), 2 runs (143 atoms): 179 to 323 s each on 16 vCPUs (AMD EPYC).", "r²SCAN+rVV10 relaxation in VASP, by a preconditioned L-BFGS (143 atoms): 1,173 s on 32 vCPUs (Intel Xeon).", "rev-vdW-DF2 single point in VASP, after a rough start in RPBE, 6 runs (116 to 153 atoms): 223 to 1,967 s each on 16 vCPUs (AMD EPYC, Intel Xeon).", "RPBE single point in VASP, after a rough start in RPBE, 6 runs (116 to 153 atoms): 238 to 2,476 s each on 16 vCPUs (AMD EPYC, Intel Xeon).", "HSE06-D3(BJ) single point in VASP, after a rough start in RPBE, 6 runs (116 to 153 atoms): 366 to 906 s each on 32 vCPUs (AMD EPYC, Intel Xeon).", "rev-vdW-DF2 single point of a molecule in VASP, after a rough start in RPBE, 2 runs (10 to 37 atoms): 66 to 3,101 s each on 8 vCPUs (AMD EPYC).", "RPBE single point of a molecule in VASP, after a rough start in RPBE, 2 runs (10 to 37 atoms): 33 to 1,656 s each on 8 vCPUs (AMD EPYC).", "HSE06-D3(BJ) single point of a molecule in VASP, after a rough start in RPBE, 2 runs (10 to 37 atoms): 47 to 210 s each on 8 vCPUs (AMD EPYC).", "r²SCAN+rVV10 force constants by finite differences in VASP, 5 runs (116 to 153 atoms): 1,786 to 30,913 s each on 32 vCPUs (AMD EPYC, Intel Xeon).", "r²SCAN+rVV10 force constants by finite differences in VASP, 2 runs (10 to 37 atoms): 1,930 to 6,824 s each on 8 vCPUs (AMD EPYC)."]}